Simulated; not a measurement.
{"formula": "Na2MnSe2S", "space_group": "C2/m", "property": "electric field gradients and quadrupole couplings", "method": {"name": "r²SCAN", "program": "dft", "known_error": "In our tests on 74 crystals, none a known magnet or with a U, 83 quadrupole couplings lay typically 10% from the measured ones, but small ones can be far off, and in four salts with nearly degenerate d orbitals Fe's Mössbauer splittings were mostly 1.6 to 3 times too large."}, "notes": ["The gradients are for atoms at rest. Vzz is the tensor's principal value of largest size. A coupling is the size of eQVzz/h, for the isotope's tabulated quadrupole moment Q (Stone, IAEA, INDC(NDS)-0833, 2021). A site's number counts its element's sites in the structure's order.", "The gradients are those of the magnetic state, whose order, uneven filling of the orbitals or slight distortion can give a site a gradient or an asymmetry that the structure's symmetry forbids. Where it makes a site's atoms differ, the largest is given. An NQR line leaves out the hyperfine field of that order, which would split it.", "The remaining notes are on the crystal's structure and ground state.", "r²SCAN can choose the wrong magnetic order, or give one to a crystal that really has none."], "caution": "The crystal's structure or ground state is in some doubt; see the notes after the results.", "structure": {"cell": {"a": 6.617, "b": 11.357, "c": 7.004, "beta": 108.69}, "sites": [["Na", "2a", 0, 0, 0], ["Na", "2d", 0, 0.5, 0.5], ["Na", "4g", 0, 0.3536, 0], ["Mn", "4h", 0, 0.1599, 0.5], ["Se", "8j", 0.2422, 0.1905, 0.2907], ["S", "4i", 0.1886, 0, 0.7028]], "relaxed_in": "r²SCAN", "starting_structure": "a calculated one from the Open Quantum Materials Database"}, "values": {"sites": {"Na1": {"Vzz_1e21_V_per_m2": -1.52, "asymmetry": 0.08, "Vzz_axis": "towards a neighbouring S", "isotope": "23Na", "quadrupole_coupling_size_MHz": 3.82, "highest_NQR_line_MHz": 1.91}, "Na2": {"Vzz_1e21_V_per_m2": 0.46, "asymmetry": 0.42, "Vzz_axis": "along c", "isotope": "23Na", "quadrupole_coupling_size_MHz": 1.16, "highest_NQR_line_MHz": 0.598}, "Na3": {"Vzz_1e21_V_per_m2": -0.88, "asymmetry": 0.74, "Vzz_axis": "at 41° to its shortest bond (to Se)", "isotope": "23Na", "quadrupole_coupling_size_MHz": 2.22, "highest_NQR_line_MHz": 1.21}, "Mn": {"Vzz_1e21_V_per_m2": 0.78, "asymmetry": 0.35, "isotope": "55Mn", "quadrupole_coupling_size_MHz": 6.21, "highest_NQR_line_MHz": 1.82}, "Se": {"Vzz_1e21_V_per_m2": -23.4, "asymmetry": 0.18}, "S": {"Vzz_1e21_V_per_m2": -8.35, "asymmetry": 0.29, "isotope": "33S", "quadrupole_coupling_size_MHz": 14.0, "highest_NQR_line_MHz": 7.1}}}, "ground_state": {"method": "r²SCAN", "program": "dft", "energy_above_hull_meV_per_atom": 30, "magnetic_order": "antiferromagnetic"}, "notes_on_the_results": {"notes": ["The remaining notes are on the crystal's structure and ground state.", "Without a U, the gap in r²SCAN of a compound with moments on an open d shell can be several times too narrow."]}, "run_times": {"this_property": ["r²SCAN single point with electric field gradients (24 atoms, 96 k-points, spin-polarised): 42 s on 16 vCPUs (Intel Xeon)."]}}